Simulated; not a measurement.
{"formula": "NaSb(CO3)(SO4)", "space_group": "P2_1", "property": "Bader charges", "method": {"name": "r²SCAN, with Bader's analysis of the density", "program": "our DFT code", "known_error": "In our tests on over 100 crystals, our DFT code's and VASP's mean charges of an element differed by 0.01 e in the median, and by about 0.3 e at most, in perchlorates, where our DFT code's match a calculation with all the electrons."}, "notes": ["Sites are numbered by element in the order of the structure's list, and are given only where an element's atoms differ by 0.05 e or more.", "A Bader charge is not an oxidation state: in a salt it's usually smaller, and in an alloy it also counts how the atoms share the space.", "Our own script averages the atoms' charges, and gives any maximum of the density on a bond between two like atoms of a non-metal or metalloid to those atoms.", "The values leave out spin–orbit coupling.", "The remaining notes are on the crystal's structure and ground state.", "The gap in r²SCAN is typically 20 to 30% too narrow, by our tests."], "caution": "The crystal's structure or ground state is in some doubt; see the notes after the results.", "values": {"mean_charges_e": {"Na": 0.92, "Sb": 2.05, "C": 2.33, "S": 4.06, "O": -1.34}, "charges_of_unlike_sites_e": {"O1": -1.2, "O2": -1.4, "O3": -1.39, "O4": -1.4, "O5": -1.29, "O6": -1.24, "O7": -1.43}, "mean_basin_volumes_Å3": {"Na": 9.3, "Sb": 19.6, "C": 3.5, "S": 3.6, "O": 17.0}}, "structure": {"cell": {"a": 5.604, "b": 6.687, "c": 9.663, "beta": 93.06}, "sites": [["Na", "2a", 0.268, 0, 0.1909], ["Sb", "2a", 0.1915, 0.7585, 0.63], ["C", "2a", 0.2181, 0.7605, 0.8927], ["S", "2a", 0.2471, 0.278, 0.6051], ["O", "2a", 0.0174, 0.7681, 0.8091], ["O", "2a", 0.0797, 0.4349, 0.656], ["O", "2a", 0.2047, 0.2634, 0.4507], ["O", "2a", 0.1753, 0.0888, 0.6713], ["O", "2a", 0.2209, 0.7817, 0.0171], ["O", "2a", 0.406, 0.729, 0.8178], ["O", "2a", 0.5072, 0.8334, 0.361]], "relaxed_in": "r²SCAN", "starting_structure": "a calculated one from the Materials Project"}, "ground_state": {"method": "r²SCAN", "program": "our DFT code", "energy_above_hull_meV_per_atom": 54, "magnetic_order": "none"}, "notes_on_the_results": {"notes": ["The basins leave out 14% of the cell, where the density is under 0.001 electrons per bohr³.", "The remaining notes are on the crystal's structure and ground state.", "The crystal's relaxation moved far from the starting structure."]}, "run_times": {"this_property": ["Our DFT code, r²SCAN single point with Bader charges (22 atoms, 120 k-points): 36 s on 16 vCPUs (Intel Xeon)."]}}